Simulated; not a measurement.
{"formula": "AlPO4", "space_group": "P6_222", "property": "Pockels effect", "method": {"name": "r²SCAN perturbation theory for χ⁽²⁾, the Raman tensors, the Born charges and the vibrations at Γ, in a clamped cell at 0 K and at low optical frequency", "program": "The DFT code, with our own scripts for combining those by Veithen, Gonze and Ghosez's formula", "known_error": "In our tests of χ⁽²⁾, from which the electrons' part follows, on 17 crystals with gaps over 1.5 eV in r²SCAN, a main entry was typically 15% from the one measured with infrared light and at worst 3 times it, in NaNO₂, and small entries were far rougher."}, "notes": ["The remaining notes are on the crystal's structure and ground state.", "A real form can lie above another if it is made at high pressure or temperature. DFT can also misrank two forms, as r²SCAN puts rutile above anatase, and hcp Co above bcc.", "The gap in r²SCAN is typically 20 to 30% too narrow, by our tests."], "caution": "The crystal's structure or ground state is in some doubt; see the notes after the results.", "values": {"largest_r_pm_per_V": null, "largest_n3r_pm_per_V": null, "largest_n3r_over_the_permittivity_along_the_field_pm_per_V": null, "refractive_indices_for_light_polarised": {"across c": 1.479, "along c": 1.486}}, "measured": ["Measured on AlPO4 (berlinite, P3121): refractive index 1.5161 (single crystal, at 1000 nm, in the basal plane).", "Measured on AlPO4 (rhombohedral): refractive index 1.5338 (single crystal, at 589 nm, along c, 298 K).", "Measured on AlPO4 (berlinite, P3121): refractive index 1.519 (at 589 nm, in the basal plane).", "Measured on AlPO4 (berlinite, P3121): refractive index 1.5285 (single crystal, at 1000 nm, along c).", "Measured on AlPO4 (berlinite, P3121): refractive index 1.524 (single crystal, at 589 nm, in the basal plane, synthetic).", "Measured on AlPO4 (P3121): refractive index 1.53 (powder, at 589 nm, along c, grain immersion in white light)."], "structure": {"cell": {"a": 5.122, "c": 11.27}, "sites": [["Al", "3c", 0.5, 0, 0], ["P", "3d", 0.5, 0, 0.5], ["O", "12k", 0.1939, 0.4203, 0.2441]], "relaxed_in": "r²SCAN", "starting_structure": "a measured one from the Crystallography Open Database"}, "ground_state": {"method": "r²SCAN", "program": "dft", "energy_above_hull_meV_per_atom": 14, "magnetic_order": "none"}, "notes_on_the_results": {"notes": ["No r is given. A vibration at Γ is imaginary, at 75i cm⁻¹, so in r²SCAN the crystal would distort, unless zero-point motion or heat holds it. The ions' response is given only at a minimum. That vibration's kinetic energy is 90% O. Moving the atoms along the vibration at 75i cm⁻¹ would lower the space group to P3_221.", "The electrons' response keeps r²SCAN's own gap, which is about 6.2 eV on its k-mesh, though a mesh can miss the band edges. Symmetry forbids the electrons' part of r at low frequency.", "The remaining notes are on the crystal's structure and ground state.", "Its volume ends 5% larger than in the measured structure from which it began, which is beyond the usual error.", "The crystal lies 14 meV per atom above another structure of this formula, a measured one (COD 9010367) in space group P3_121."]}, "run_times": {"this_property": ["r²SCAN DFPT Raman tensors and χ⁽²⁾ with their ground state (18 atoms, 18 k-points, 32-point k-mesh for the density and further k-points of its own for the field's response): 22 s on 16 vCPUs (AMD EPYC).", "r²SCAN DFPT Γ-point phonons, permittivity and Born charges with their ground state (18 atoms, 50 k-points, further k-points of its own for the field's response): 21 s on 16 vCPUs (AMD EPYC).", "Together these used 11 vCPU-minutes."]}}